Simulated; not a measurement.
{"formula": "Sr2AgGaF8", "space_group": "C2/m", "property": "phonon spectrum", "method": {"name": "harmonic phonons by finite displacements in r²SCAN", "program": "Our DFT code for the forces and phonopy 4.13 for the interpolation, with our own scripts for the force constants and sums", "known_error": "In our tests of r²SCAN, 11 of 136 crystals with a measured structure had an imaginary mode, and in 7 crystals whose lowest mode was at 20i to 73i cm⁻¹, VASP's lay within 9 cm⁻¹ of it."}, "notes": ["The force constants are from frozen waves at 6 distinct wavevectors, on a superlattice that is at least 9 Å across.", "The LO–TO splitting is from Born charges and ε∞ found by perturbation theory in our DFT code with r²SCAN.", "The optical frequencies at Γ are without the shift of the longitudinal modes.", "The zone's boundary is listed only where a wave doubles the cell.", "The dispersion's lines are in the reciprocal axes of the conventional cell, and run from Γ up to the wave that doubles the primitive cell. A point with * is interpolated, which is least sure for the lowest branches, and can make a real mode imaginary. At ζ = 0 the longitudinal modes have their shift for that direction. On a superlattice under 10 Å across, a low mode with * can be off by half or more, as one was in our test of HfVGe.", "A negative frequency is an imaginary one.", "Wavevectors q are in the reciprocal axes of the conventional cell.", "The remaining notes are on the crystal's structure and ground state.", "r²SCAN puts Cu's and Ag's filled d levels too high, so such a compound's gap is typically 1 to 2 eV too narrow, and can close."], "caution": "Some of these results are doubtful; see the notes after them.", "structure": {"cell": {"a": 6.766, "b": 7.096, "c": 7.748, "beta": 94.69}, "sites": [["Ag", "2a", 0, 0, 0], ["Sr", "4i", 0.4431, 0, 0.7393], ["Ga", "2c", 0, 0, 0.5], ["F", "4i", 0.2694, 0, 0.4502], ["F", "4i", 0.3109, 0, 0.0188], ["F", "8j", 0.067, 0.1801, 0.6774]], "relaxed_in": "r²SCAN", "starting_structure": "a calculated one from the Alexandria database"}, "values": {"has_imaginary_modes": true, "most_imaginary_frequency_cm-1": -75, "most_imaginary_at": "q = (1, 0, 1/2)", "highest_frequency_cm-1": 545, "optical_frequencies_at_gamma_cm-1": [8, 21, 44, 54, 77, 84, 95, 97, 135, 139, 145, 156, 161, 191, 209, 221, 240, 265, 267, 283, 286, 292, 294, 308, 347, 365, 376, 437, 438, 446, 478, 501, 539], "highest_longitudinal_frequency_at_gamma_cm-1": 545, "frequencies_at_zone_boundary_cm-1": {"q = (1, 0, 0)": [-75, 22, 33, 34, 48, 60, 61, 86, 118, 119, 134, 137, 151, 159, 160, 165, 165, 199, 204, 233, 258, 265, 271, 296, 304, 306, 323, 347, 369, 420, 436, 449, 461, 462, 504, 532], "q = (1, 0, 1/2)": [-75, 2, 40, 48, 51, 70, 86, 99, 113, 116, 120, 122, 147, 161, 165, 167, 174, 186, 202, 233, 257, 264, 269, 304, 306, 307, 324, 345, 369, 429, 439, 444, 449, 466, 508, 532], "q = (1/2, 1/2, 0)": [-18, 37, 61, 69, 70, 71, 87, 91, 101, 107, 119, 123, 129, 150, 155, 176, 176, 197, 201, 248, 259, 275, 279, 287, 291, 308, 316, 337, 369, 392, 405, 450, 479, 489, 526, 537], "q = (1/2, 1/2, 1/2)": [-16, 38, 48, 68, 70, 87, 91, 95, 108, 109, 113, 125, 141, 147, 153, 160, 179, 196, 199, 250, 256, 271, 277, 279, 292, 317, 319, 334, 368, 399, 402, 450, 487, 493, 517, 537], "q = (0, 0, 1/2)": [-16, 24, 34, 35, 35, 53, 62, 70, 88, 90, 113, 128, 139, 150, 160, 175, 185, 191, 222, 240, 260, 272, 286, 287, 287, 305, 355, 364, 368, 384, 436, 439, 446, 478, 538, 541]}, "dispersion_cm-1": {"(ζ, 0, 0)": {"ζ = 0": [0, 0, 0, 8, 21, 44, 54, 77, 84, 95, 103, 136, 139, 145, 161, 191, 203, 209, 221, 240, 267, 269, 286, 289, 292, 299, 308, 357, 365, 376, 438, 446, 453, 501, 539, 539], "ζ = 1/2*": [-30, 24, 38, 51, 52, 71, 80, 87, 101, 106, 118, 121, 143, 144, 172, 179, 186, 200, 207, 236, 261, 271, 278, 288, 297, 304, 320, 341, 368, 380, 406, 448, 483, 496, 528, 538], "ζ = 1": [-75, 22, 33, 34, 48, 60, 61, 86, 118, 119, 134, 137, 151, 159, 160, 165, 165, 199, 204, 233, 258, 265, 271, 296, 304, 306, 323, 347, 369, 420, 436, 449, 461, 462, 504, 532]}, "(0, ζ, 0)": {"ζ = 0": [0, 0, 0, 8, 21, 44, 54, 77, 95, 95, 97, 135, 145, 156, 161, 167, 204, 209, 226, 265, 267, 279, 283, 286, 292, 294, 308, 347, 365, 376, 437, 438, 478, 497, 501, 539], "ζ = 1/2*": [-52, 19, 31, 40, 51, 74, 85, 89, 97, 112, 125, 133, 135, 140, 165, 166, 183, 197, 200, 245, 267, 272, 275, 294, 302, 302, 316, 337, 386, 393, 437, 444, 474, 486, 490, 535], "ζ = 1": [-75, 22, 33, 34, 48, 60, 61, 86, 118, 119, 134, 137, 151, 159, 160, 165, 165, 199, 204, 233, 258, 265, 271, 296, 304, 306, 323, 347, 369, 420, 436, 449, 461, 462, 504, 532]}, "(0, 0, ζ)": {"ζ = 0": [0, 0, 0, 8, 21, 44, 64, 77, 84, 95, 99, 139, 145, 151, 156, 161, 191, 209, 221, 240, 267, 267, 283, 286, 292, 308, 343, 365, 376, 378, 438, 439, 446, 478, 539, 541], "ζ = 1/4*": [-10, 14, 21, 28, 41, 43, 70, 73, 75, 87, 118, 131, 139, 154, 160, 163, 191, 200, 221, 240, 263, 270, 284, 286, 291, 306, 349, 364, 372, 382, 437, 439, 446, 478, 538, 541], "ζ = 1/2": [-16, 24, 34, 35, 35, 53, 62, 70, 88, 90, 113, 128, 139, 150, 160, 175, 185, 191, 222, 240, 260, 272, 286, 287, 287, 305, 355, 364, 368, 384, 436, 439, 446, 478, 538, 541]}}, "density_of_states": {"bin_width_cm-1": 40, "percent_of_modes": [5, 11, 11, 10, 10, 4, 9, 10, 5, 5, 3, 5, 5, 4], "percent_imaginary": 2.4}, "mean_frequency_cm-1": null, "zero_point_energy_meV_per_atom": null, "vibrational_entropy_J_per_K_mol_atoms": null, "isochoric_heat_capacity_J_per_K_mol_atoms": null}, "ground_state": {"method": "r²SCAN", "program": "our DFT code", "energy_above_hull_meV_per_atom": 59, "magnetic_order": "none"}, "notes_on_the_results": {"notes": ["There are imaginary modes at 5 of the 6 wavevectors that were calculated. The lowest calculated mode is 75i cm⁻¹ at q = (1, 0, 1/2). It has 99% of its kinetic energy on F, and moves the atoms mostly along b. F moves furthest. So the crystal would distort at 0 K, unless zero-point motion prevents it. Heat can make such a structure stable, which harmonic phonons can't show.", "The sums over the modes don't count as values, since they need every mode to be real. With every imaginary mode, which is 2.4% of all, taken as a real one of the same size, the sums over the zone give a mean frequency of 232 cm⁻¹, a zero-point energy of 43.2 meV per atom, and at 298 K an entropy of 30.7 and a heat capacity of 21.8 J/(K·mol of atoms). The lowest gap in the spectrum runs from 226 to 233 cm⁻¹."]}, "run_times": {"this_property": ["Our DFT code, r²SCAN single point, 27 runs (12 atoms, 128 k-points): 19 to 28 s each on 4 vCPUs (AMD EPYC), summing to 11 min.", "Our DFT code, r²SCAN single point, 74 runs (24 atoms): from 9 s to 22 s (both of those: 64 k-points) on 16 vCPUs, summing to 18 min.", "Our DFT code, r²SCAN DFPT permittivity and Born charges with their ground state (12 atoms, 75 k-points, further k-points of its own for the field's response): 15 s on 16 vCPUs (AMD EPYC).", "phonopy, phonon spectrum and thermal properties from given force constants (12 atoms): 4 s on 4 vCPUs (AMD EPYC).", "phonopy, phonon density of states from given force constants (12 atoms): 2 s on 4 vCPUs (AMD EPYC).", "phonopy, phonon dispersion from given force constants (12 atoms): 2 s on 4 vCPUs (AMD EPYC).", "Together these used 5.5 vCPU-hours."]}}